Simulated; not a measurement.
{"formula": "YAuSi", "space_group": "Immm", "property": "relaxed structure and formation energy", "method": {"name": "r²SCAN", "program": "our DFT code", "known_error": "On alloys and other crystals with few anions or none in our tests, it missed measured formation enthalpies by 0.05 eV per atom and volumes by 1.5% on average. Its competing phases and elements may have used any of our builds. Put on one zero, their energies agreed within 0.13 meV per atom in nine of ten, but about one magnetic run in fifty ended in another state."}, "notes": ["A learned potential took the relaxation's first steps, and DFT finished it. No distortion of lower symmetry was looked for, except any that an order of spins or orbitals brings, so the crystal may be unstable against one.", "The values with spin–orbit coupling rest on a further run, with no atom moved. All the others leave it out. In our tests on six compounds, our DFT code and VASP differed by 0.01 eV per atom on average in the coupling's effect on the formation energy.", "The hull is built from a list of measured and predicted phases of these elements, in the same method. Most of those were relaxed by a learned potential and then loosely by DFT, which in a few left the potential's cell as it was.", "In our tests the cohesive energies of 22 transition metals missed by 0.4 eV per atom on average, and a compound carries its elements' errors in proportion.", "The states at the Fermi level are averaged over about 0.1 eV.", "The formation energy is relative to hcp Y (ferromagnetic in r²SCAN, unlike the real metal; the moments lower that metal by about 40 meV per Y atom), fcc Au and diamond Si."], "structure": {"cell": {"a": 4.252, "b": 7.463, "c": 7.792}, "sites": [["Y", "4i", 0, 0, 0.2615], ["Au", "4g", 0, 0.3156, 0], ["Si", "4h", 0, 0.3435, 0.5]], "relaxed_in": "r²SCAN", "before_relaxation": {"source": "a calculated one from the Alexandria database", "space_group": "Immm", "cell": {"a": 4.298, "b": 7.52, "c": 7.722}, "sites": [["Y", "4i", 0, 0, 0.2607], ["Au", "4g", 0, 0.3152, 0], ["Si", "4h", 0, 0.3442, 0.5]]}}, "values": {"formation_energy_eV_per_atom": -0.89, "energy_above_hull_meV_per_atom": 28, "cohesive_energy_eV_per_atom": 4.96, "band_gap_eV": 0.0, "states_at_fermi_level_per_eV_per_atom": 0.37, "unenhanced_sommerfeld_coefficient_mJ_per_K2_per_mol_of_atoms": 0.88, "density_g_per_cm3": 8.44, "volume_Å3_per_atom": 20.6, "magnetic_order": "none", "formation_energy_with_spin_orbit_eV_per_atom": -0.919, "band_gap_with_spin_orbit_eV": 0.0, "states_at_fermi_level_with_spin_orbit_per_eV_per_atom": 0.39, "dimensions_of_bonding": 3, "is_polar": false, "nearest_neighbours_Å": {"Si–Si": 2.34, "Au–Si": 2.43, "Y–Au": 3.11}, "neighbours": {"Y": "6 Au (2 at 3.11 and 4 at 3.14 Å), 6 Si at 3.17 Å and 1 Y at 3.72 Å", "Au": "2 Si at 2.43 Å (122° apart), 1 Au at 2.75 Å and 6 Y (2 at 3.11 and 4 at 3.14 Å)", "Si": "1 Si at 2.34 Å, 2 Au at 2.43 Å and 6 Y at 3.17 Å"}, "lowest_mixture_of_other_formulas": [{"formula": "Y3Au2Si4", "space_group": "C2/m", "share_of_atoms": 0.75, "formation_energy_eV_per_atom": -0.88, "structure_is_from": "OQMD"}, {"formula": "YAu2", "space_group": "I4/mmm", "share_of_atoms": 0.25, "formation_energy_eV_per_atom": -0.919, "structure_is_from": "the Materials Project"}], "energy_above_that_mixture_meV_per_atom": -1}, "measured": ["Measured on YSiAu (P63mc): volume 20.03 Å³/atom (diffraction)."], "notes_on_the_results": {"notes": ["The crystal lies 28 meV per atom above another structure of this formula, a measured one (COD 1510299) in space group P6_3mc. That structure has a formation energy of −0.918 eV per atom and 20.7 Å³ per atom, and is listed with 6 atoms in its primitive cell. On its own mesh of k-points, that structure's gap is zero in r²SCAN.", "No lower state came from starting with parallel spins."]}, "run_times": {"relaxation_and_ground_state": ["The learned potential PET-MAD, first guess at the structure, which DFT may not use (6 atoms): 13 s on 4 vCPUs (Intel Xeon).", "Our DFT code, r²SCAN single point, 5 runs (6 atoms): from 8 s (256 k-points, light settings) to 15 s (768 k-points) on 4 vCPUs (Intel Xeon), summing to 57 s.", "Our DFT code, r²SCAN relaxation (6 atoms, 320 k-points, 6 steps): 25 s on 4 vCPUs (Intel Xeon).", "Our DFT code, r²SCAN single point with band energies (6 atoms, 360 k-points, bands at 317 k-points): 9 s on 16 vCPUs (Intel Xeon).", "Our DFT code, r²SCAN single point with density of states (6 atoms, 192 k-points, 1,536-point k-mesh for the density of states): 22 s on 4 vCPUs (Intel Xeon).", "Our DFT code, r²SCAN+SOC single point with density of states (6 atoms, 192 k-points, 1,536-point k-mesh for the density of states): 23 s on 16 vCPUs (Intel Xeon).", "Together these used 16 vCPU-minutes."]}}